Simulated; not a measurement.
{"formula": "Au8InSb2", "space_group": "P-1", "property": "relaxed structure and formation energy", "method": {"name": "r²SCAN", "program": "dft", "known_error": "On alloys and other crystals with few anions or none in our tests, it missed measured formation enthalpies by 0.05 eV per atom and volumes by 1.5% on average. Its competing phases and elements may have used any of our builds. Put on one zero, their energies agreed within 0.13 meV per atom in nine of ten, but about one magnetic run in fifty ended in another state."}, "notes": ["A learned potential took the relaxation's first steps, and DFT finished it. No distortion of lower symmetry was looked for, except any that an order of spins or orbitals brings, so the crystal may be unstable against one.", "The values with spin–orbit coupling rest on a further run, with no atom moved. All the others leave it out.", "The hull is built from a list of measured and predicted phases of these elements, in the same method. Most of those were relaxed by a learned potential and then loosely by DFT, which in a few left the potential's cell as it was.", "In our tests the cohesive energies of 22 transition metals missed by 0.4 eV per atom on average, and a compound carries its elements' errors in proportion.", "The states at the Fermi level are averaged over about 0.1 eV.", "A label such as Au1 counts that element's sites, in the structure's order.", "The formation energy is relative to fcc Au, tetragonal In and rhombohedral Sb.", "Our list of phases has no other structure of this formula, so none was compared."], "structure": {"cell": {"a": 5.5, "b": 5.71, "c": 8.149, "alpha": 84.12, "beta": 85.71, "gamma": 64.71}, "sites": [["Au", "2i", 0.0689, 0.1957, 0.6641], ["Au", "2i", 0.1848, 0.6491, 0.6587], ["Au", "2i", 0.3636, 0.9166, 0.3921], ["Au", "2i", 0.3746, 0.2535, 0.9162], ["In", "1a", 0, 0, 0], ["Sb", "2i", 0.3465, 0.371, 0.2306]], "relaxed_in": "r²SCAN", "before_relaxation": {"source": "a calculated one from the Alexandria database", "space_group": "P-1", "cell": {"a": 5.523, "b": 5.752, "c": 8.297, "alpha": 84.97, "beta": 87.31, "gamma": 63.79}, "sites": [["Au", "2i", 0.0808, 0.189, 0.6645], ["Au", "2i", 0.1829, 0.6483, 0.6583], ["Au", "2i", 0.3664, 0.9027, 0.3922], ["Au", "2i", 0.3867, 0.258, 0.9177], ["In", "1a", 0, 0, 0], ["Sb", "2i", 0.3403, 0.3665, 0.2326]]}}, "values": {"formation_energy_eV_per_atom": -0.005, "energy_above_hull_meV_per_atom": 64, "cohesive_energy_eV_per_atom": 3.18, "band_gap_eV": 0.0, "states_at_fermi_level_per_eV_per_atom": 0.31, "unenhanced_sommerfeld_coefficient_mJ_per_K2_per_mol_of_atoms": 0.73, "density_g_per_cm3": 13.96, "volume_Å3_per_atom": 20.91, "magnetic_order": "none", "formation_energy_with_spin_orbit_eV_per_atom": 0.001, "band_gap_with_spin_orbit_eV": 0.0, "states_at_fermi_level_with_spin_orbit_per_eV_per_atom": 0.32, "dimensions_of_bonding": 3, "is_polar": false, "nearest_neighbours_Å": {"Au–Sb": 2.69, "Au–In": 2.91}, "neighbours": {"Au1": "1 Sb at 2.72 Å, 7 Au at 2.79 to 2.94 Å and 1 In at 2.91 Å", "Au2": "2 Sb at 2.75 and 3.04 Å, 7 Au at 2.82 to 3.17 Å and 1 In at 3.43 Å", "Au3": "1 Sb at 2.75 Å and 8 Au at 2.79 to 3.17 Å", "Au4": "2 Sb at 2.69 and 3.22 Å, 4 Au at 2.82 to 2.88 Å and 2 In at 2.99 and 3.21 Å", "In": "8 Au at 2.91 to 3.43 Å and 2 Sb at 3.66 Å", "Sb": "10 Au at 2.69 to 3.54 Å and 1 In at 3.66 Å"}, "lowest_mixture_of_other_formulas": [{"formula": "Au", "share_of_atoms": 0.5}, {"formula": "Au2InSb", "space_group": "P-6m2", "share_of_atoms": 0.364, "formation_energy_eV_per_atom": -0.167, "structure_is_by_analogy": true}, {"formula": "AuSb2", "space_group": "Pa-3", "share_of_atoms": 0.136, "formation_energy_eV_per_atom": -0.059, "structure_is_from": "the Materials Project"}], "energy_above_that_mixture_meV_per_atom": 64}, "notes_on_the_results": {"notes": ["No lower state came from starting with parallel spins."]}, "run_times": {"relaxation_and_ground_state": ["The learned potential PET-MAD, first guess at the structure, which DFT may not use (11 atoms): 9 s on 4 vCPUs (Intel Xeon).", "r²SCAN single point (11 atoms, 48 k-points, spin-polarised): 29 s on 4 vCPUs (Intel Xeon).", "r²SCAN single point, 4 runs (11 atoms): from 10 s to 27 s (both of those: 168 k-points, spin-polarised, light settings) on 16 vCPUs, summing to 72 s.", "r²SCAN relaxation, 2 runs (11 atoms): 21 s (168 k-points, 7 steps) and 2.4 min (378 k-points, 8 steps) on 16 vCPUs.", "r²SCAN single point with band energies (11 atoms, 210 k-points, bands at 511 k-points): 37 s on 16 vCPUs (Intel Xeon).", "r²SCAN single point with density of states (11 atoms, 80 k-points, 640-point k-mesh for the density of states): 12 s on 16 vCPUs (AMD EPYC).", "r²SCAN+SOC single point with density of states (11 atoms, 80 k-points, 640-point k-mesh for the density of states): 53 s on 16 vCPUs (AMD EPYC).", "Together these used 93 vCPU-minutes."]}}